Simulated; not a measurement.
{"formula": "Ba3Pd2In9", "space_group": "Immm", "property": "plasma frequency and Fermi velocity", "method": {"name": "r²SCAN", "program": "The DFT code and BoltzTraP2 26.3.1", "known_error": "In our tests on 28 metals, its plasma frequencies missed the measured ones by 13% in the median and were mostly too high, most of all in the magnets Fe and FeSn, at 1.7 and 2.6 times the measured."}, "notes": ["BoltzTraP2 interpolated the bands from 1642 irreducible k-points. The sums over the Fermi surface are at 300 K, without spin–orbit coupling. The plasma frequency is Drude's, unscreened. All electrons are taken to have one mean free path λ, which isn't calculated. Correlations that make electrons heavier are left out."], "values": {"plasma_frequency_eV": 2.67, "rms_fermi_velocity_1e5_m_per_s": 4.2, "resistivity_times_mean_free_path_1e-16_ohm_m2": 32.8, "lowest_plasma_frequency_eV": 2.24, "highest_plasma_frequency_eV": 3.08, "resistivity_times_mean_free_path_along_best_axis_1e-16_ohm_m2": 25.9, "resistivity_times_mean_free_path_along_worst_axis_1e-16_ohm_m2": 40.5}, "structure": {"cell": {"a": 4.88, "b": 11.347, "c": 13.944}, "sites": [["Ba", "2a", 0, 0, 0], ["Ba", "4i", 0, 0, 0.3136], ["Pd", "4h", 0, 0.2263, 0.5], ["In", "2d", 0.5, 0, 0.5], ["In", "8l", 0, 0.281, 0.1196], ["In", "8l", 0, 0.3587, 0.3337]], "relaxed_in": "r²SCAN", "starting_structure": "a calculated one from the Alexandria database"}, "ground_state": {"method": "r²SCAN", "program": "dft", "energy_above_hull_meV_per_atom": 66, "magnetic_order": "none"}, "notes_on_the_results": {"notes": ["The plasma frequency is 3.08 eV along a, 2.61 along b and 2.24 along c, with a root mean square of 2.67. On their own k-mesh, these sums have 0.43 states per eV and atom at the Fermi level.", "The resistivity times λ is 25.9 × 10⁻¹⁶ Ω m² along a, 35.4 along b and 40.5 along c, with a harmonic mean of 32.8."]}, "run_times": {"this_property": ["r²SCAN single point with band energies, 10 runs (14 atoms, 135 k-points): from 13 s (bands at 114 k-points) to 99 s (bands at 821 k-points) on 16 vCPUs, summing to 7.6 min.", "BoltzTraP2, band interpolation and Boltzmann transport, 5 runs (14 atoms, 8 bands): from 3 s (44 irreducible k-points) to 12 s (1,642 irreducible k-points) on 4 vCPUs (AMD EPYC), summing to 25 s.", "Together these used 2.0 vCPU-hours."]}}